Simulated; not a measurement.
{"formula": "Y3Zn4Ga2", "space_group": "C2/m", "property": "optical response and colour of a metal", "method": {"name": "r²SCAN", "program": "dft", "known_error": "In our tests on 21 metals, its reflectance near 633 nm missed the measured one by 4 percentage points in the median, but by 19 to 28 in copper, TiN and AuAl₂, and in an earlier test by 38 in VN."}, "notes": ["The spectrum is that of independent particles, without local fields or spin–orbit coupling. The free electrons' damping isn't calculated, but taken as 0.1 eV. The transitions between bands are smeared by 0.1 eV, and their lifetimes, which would smooth peaks and dips, are left out.", "A reflectance is a flat surface's at normal incidence, and the colour is that of its mirror reflection in daylight. They and ε are means over polarisations. The film is free-standing and has that mean ε, and the sunlight is AM1.5G. The sphere is far smaller than the wavelength, and a value for a range is a mean over photon energy. The dip is the lowest clear local minimum from 390 to 750 nm, and its place is only rough.", "The lowest plasmon is taken as the first energy at which ε₁ rises through zero with an ε₂ under 2, or under 5 if that zero is sharp. The strongest peak of energy loss can lie far higher. Over 8 eV ε₁ often grazes zero, so the plasmon can be many eV wide, and another zero could have counted. Its energy hasn't been tested against measurement."], "values": {"unscreened_plasma_energy_of_free_electrons_eV": 4.44, "least_unscreened_plasma_energy_over_polarisations_eV": 4.13, "polarisation_of_plasmon_and_onset": "in the direction in which the crystal conducts best", "lowest_plasmon_eV": 13.84, "interband_onset_eV": null, "reflectance_percent": {"450 nm": 36, "550 nm": 43, "633 nm": 56, "650 nm": 58}, "permittivity_at_633_nm": {"ε1": -5.4, "ε2": 11}, "dip_in_reflectance": {"wavelength_nm": 430, "reflectance_percent": 35}, "interband_ε2": {"0.5 eV": 65, "0.75 eV": 30, "1 eV": 16, "1.25 eV": 21, "1.5 eV": 21, "2 eV": 10, "3 eV": 8.8, "5 eV": 9.8}, "plasmonic_quality_−ε1/ε2_at_633_nm": 0.48, "colour_CIELAB": {"L*": 73, "a*": 8, "b*": 11, "C*": 13}, "sunlight_absorbed_by_an_opaque_piece_percent": 43, "daylight_through_a_10_nm_film_percent": 43, "width_of_hyperbolic_range_eV": 0.0, "absorption_of_a_small_sphere_in_water_um2_per_um3": {"400 to 700 nm": 23, "700 to 1350 nm": 6.7}, "mean_interband_ε2_from_800_to_2500_nm": 27}, "structure": {"cell": {"a": 10.51, "b": 4.361, "c": 8.405, "beta": 110.43}, "sites": [["Y", "2a", 0, 0, 0], ["Y", "4i", 0.3317, 0, 0.332], ["Zn", "4i", 0.0556, 0, 0.3912], ["Zn", "4i", 0.2803, 0, 0.9492], ["Ga", "4i", 0.3911, 0, 0.7247]], "relaxed_in": "r²SCAN", "starting_structure": "a calculated one from the Alexandria database"}, "ground_state": {"method": "r²SCAN", "program": "dft", "energy_above_hull_meV_per_atom": 19, "magnetic_order": "none"}, "notes_on_the_results": {"notes": ["The free electrons' plasma energy is 4.44 eV (4.9 perpendicular to the bc plane, 4.2 along c and 4.1 along b). The plasmon is given for light polarised in the direction in which the crystal conducts best. That polarisation's ε₁ first rises through zero at 2.71 eV, but with an ε₂ of 8.4 that is too damped to count as a plasmon. The lowest zero that is sharp, or has little loss, is the plasmon at 13.84 eV.", "Up to 8 eV, the mean ε₂ of the transitions between bands has local peaks of 24 at 1.4 eV and 13 at 4.2 eV. For light polarised in the direction in which the crystal conducts best, the ε₂ of the transitions between bands is already over 1 at 0.3 eV, the lowest energy that is looked at, so no onset is given. A clear window, in which it stays under 1 just above the plasmon, is looked for only where the plasmon lies under 5 eV.", "Between 0.5 and 5 eV, a small sphere of it in water absorbs with its most prominent peak at 2.24 eV, where its cross-section for each volume is 27 μm² per μm³ and ε is −1.5 + 7.3i for the polarisation that absorbs most. By 5 eV that cross-section has risen further, to 60. The sphere's plasmon needs ε₁ near −3.5 and a small ε₂.", "From 3.56 eV to 4.38 eV, ε₁ is negative for one polarisation and positive for another, and that is the widest of several such stretches. But to count as hyperbolic it has to be larger in size than ε₂ in both, and no such range is 0.05 eV wide. Within that stretch it comes nearest at 4.11 eV, where ε is −2.5 + 9.1i at 48° from a and 4.3 + 16i at 27° from c."]}, "run_times": {"this_property": ["r²SCAN single point with independent-particle optics (9 atoms, 384 k-points, 192-point k-mesh for the optics, 123 bands, k·p interpolation between the k-points): 35 s on 16 vCPUs (AMD EPYC)."]}}